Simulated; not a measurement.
{"formula": "B3S3Br3", "space_group": "P2_1/c", "property": "Bader charges", "method": {"name": "r²SCAN+rVV10, with Bader's analysis of the density", "program": "our DFT code", "known_error": "In our tests on over 100 crystals, our DFT code's and VASP's mean charges of an element differed by 0.01 e in the median, and by about 0.3 e at most, in perchlorates, where our DFT code's match a calculation with all the electrons."}, "notes": ["A Bader charge is not an oxidation state: in a salt it's usually smaller, and in an alloy it also counts how the atoms share the space.", "Our own script averages the atoms' charges, and gives any maximum of the density on a bond between two like atoms of a non-metal or metalloid to those atoms.", "The remaining notes are on the crystal's structure and ground state.", "In a crystal of molecules, the gap in r²SCAN+rVV10 was typically 35 to 45% narrower than by G₀W₀ in our tests."], "caution": "The crystal's structure or ground state is in some doubt; see the notes after the results.", "structure": {"cell": {"a": 13.722, "b": 4.012, "c": 17.822, "beta": 115.57}, "sites": [["B", "4e", 0.1214, 0.2096, 0.1664], ["B", "4e", 0.2612, 0.0296, 0.5941], ["B", "4e", 0.3345, 0.0221, 0.7746], ["S", "4e", 0.132, 0.2159, 0.5707], ["S", "4e", 0.2155, 0.2825, 0.273], ["S", "4e", 0.3704, -0.0879, 0.6919], ["Br", "4e", 0.0121, 0.5079, 0.3477], ["Br", "4e", 0.2869, -0.0594, 0.4983], ["Br", "4e", 0.4429, -0.083, 0.8841]], "relaxed_in": "r²SCAN+rVV10", "starting_structure": "a calculated one from the Materials Project"}, "values": {"mean_charges_e": {"B": 1.77, "S": -1.2, "Br": -0.57}, "mean_basin_volumes_Å3": {"B": 4.4, "S": 31.0, "Br": 38.3}}, "ground_state": {"method": "r²SCAN+rVV10", "program": "our DFT code", "energy_above_hull_meV_per_atom": 0, "magnetic_order": "none"}, "notes_on_the_results": {"notes": ["The remaining notes are on the crystal's structure and ground state.", "The crystal's relaxation moved far from the starting structure."]}, "run_times": {"this_property": ["Our DFT code, r²SCAN+rVV10 single point with Bader charges (36 atoms, 56 k-points): 36 s on 16 vCPUs (Intel Xeon)."]}}